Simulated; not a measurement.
{"fragment": "Pt(acac)", "formula": "PtC5H7O2", "abbreviations": {"acac": "acetylacetonate, C5H7O2"}, "face": "Pt(111)", "about": "Part of a network of reactions for the thermal atomic layer deposition of Pt on itself. The slab was cut from the crystal at rev-vdW-DF2's lattice (a = 3.954 Å), and is 6.8 Å thick, with its lowest 50% of atoms held. In rev-vdW-DF2's tests of this slab with Cl, CO and an adatom, a finer k-mesh than the energies' moved an energy of adsorption by up to 0.02 eV (1.5%), a wider cell (where the site was the same) by 0.03 eV (1.7%), and more held layers by 0.04 eV (2.7%), where the percentages are of those energies' mean size.", "method": "Plane-wave PAW DFT. rev-vdW-DF2 made the structures and vibrations, from starts that learned potentials proposed, and r²SCAN+rVV10, optB88-vdW and RPBE are single points on those structures. optB88-vdW is close kin to rev-vdW-DF2, so their agreement shows little, and RPBE has no dispersion, so it binds large fragments too weakly. A star marks what is adsorbed. Each fragment is alone in its cell on a clean face, where a film that grows is crowded and rough. Energies are electronic, with no zero-point energy unless they say so. The slab is Pt76, with its lowest 38 atoms held, in a cell of 1.29 nm² by 25 Å, with a dipole correction. Its k-mesh is 2×2 shifted for structures and 3×3 shifted for energies, which are extrapolated from a Gaussian smearing of 0.2 eV. Each energy had a search for lower electronic states. rev-vdW-DF2's also tested for a magnet, and the other methods have spin only where it found one. Free molecules and solids were relaxed in rev-vdW-DF2 too, in cells and meshes of their own, and each method has one cutoff for them and the slab. Atoms count as bonded within 1.22 times the sum of their covalent radii plus 0.1 Å, and hollows of different stacking aren't told apart. Wavenumbers are with the slab held still, so by the reduced mass the stretch of a bond to one of its atoms is too low, by up to about half where that atom is much the lighter.", "search": "The learned potential PET-MAD relaxed 112 starts, which were made by docking it at random sites. It then tried 96 changes to the lowest. Another learned potential relaxed 144 more starts. DFT relaxed 5 of the proposed structures.", "known_errors": ["Against 9 binding energies of H, O and small molecules on Ru, Rh and Ir, derived from measurements, the mean absolute error was 0.33 eV (29% of the mean size) in rev-vdW-DF2, 0.49 (43%) in r²SCAN+rVV10, 0.33 (29%) in optB88-vdW and 0.29 (25%) in RPBE. In rev-vdW-DF2, all of them were too strong. RPBE's error is mostly that of NH₃ and two alkanes, which it binds too weakly or not at all. In rev-vdW-DF2, 7 differences between them of over 0.2 eV (0.61 on average) were 25% off, and 100% had the right sign. So rev-vdW-DF2 missed our pass mark (0.2 eV and 25%, with differences under 50% off and 85% right in sign). Trends between faces are barely tested. No measured case had a halogen, a precursor or a large ligand, or was on Mo or a compound.", "In all 26 whole reactions that were checked against tabulated enthalpies (of metal halides, carbonyls and RuO₄), all four methods put the way from the gaseous precursor to the film too far uphill, by a mean 1.6 to 1.9 eV a molecule (47% to 57% of the mean size). Their spread doesn't show this error, and how it's shared among the steps is unknown.", "A random 75 early fragments were searched again, about three times as hard and from another seed. In rev-vdW-DF2 that found a state over 0.1 eV lower (3% of a mean formation energy) in 6 of them, by at most 0.8 eV. The larger ones among them had had about 50 to 65 starts on PET-MAD, where later ones have 112."], "formation_energy_eV": {"reaction": "Pt(solid) + 5 CH4(g) + 2 H2O(g) → Pt(acac)* + 8.5 H2(g)", "rev-vdW-DF2": 5.42, "r²SCAN+rVV10": 5.93, "optB88-vdW": 5.14, "RPBE": 6.85, "range": "1.71 eV, 29% of their mean size (0.79 eV without RPBE)", "signs": "agree"}, "in_rev-vdW-DF2": {"bonded": "Pt to 3 Pt", "bonds_to_the_slab_Å": {"Pt1–Pt(s)": [2.58, 2.58, 2.58]}, "own_bonds_Å": {"C2–C6": 1.5, "Pt1–O7": 2.05, "C6–O7": 1.29, "C6–C8": 1.4, "C8–C10": 1.4, "C10–C11": 1.5, "Pt1–O15": 2.05, "C10–O15": 1.29}, "bader_charge_e": 0.17, "bader_charges_e": {"Pt1": 0.51, "C2": 0.02, "C6": 0.73, "O7": -1.02, "C8": -0.04, "C10": 0.73, "C11": 0.02, "O15": -1.02}, "work_function_eV": {"clean": 5.95, "with_it": 4.92}, "d_band_centre_of_the_bonded_atoms_when_clean_eV": -2.18, "largest_move_of_a_slab_atom_Å": 0.13, "wavenumbers_cm-1": "22i 26 31 71 80 95 101 124 143 154 165 216 253 268 410 440 533 596 641 674 774 924 934 1001 1009 1012 1013 1177 1251 1343 1344 1363 1410 1416 1424 1434 1503 1513 2939 2941 3009 3011 3057 3057 3115", "poses_and_their_eV_above_it_on_the_structures_mesh": [["Pt to 3 Pt", 0.0], ["Pt to 3 Pt; C to 1 Pt", 0.09], ["Pt to 3 Pt; O to 1 Pt; C to 1 Pt", 0.12], ["Pt to 3 Pt; C to 1 Pt", 0.12], ["Pt to 3 Pt; O to 1 Pt; C to 1 Pt", 0.32]], "structure_Å": "Pt1 0.00 0.00 1.99; C2 -3.44 0.55 4.49; H3 -3.70 1.28 5.27; H4 -3.56 -0.47 4.86; H5 -4.14 0.67 3.64; C6 -2.04 0.75 3.97; O7 -1.63 -0.20 3.22; C8 -1.32 1.91 4.31; H9 -1.83 2.64 4.95; C10 0.00 2.19 3.95; C11 0.68 3.44 4.45; H12 1.68 3.21 4.82; H13 0.09 3.95 5.23; H14 0.80 4.13 3.59; O15 0.75 1.48 3.19; Pt(s) -0.60 -1.62 0.07; Pt(s) -0.97 1.28 -0.03; Pt(s) 1.70 0.08 0.06"}, "run_times": ["a search for a fragment's poses with the learned potential PET-MAD (91 atoms): 1,266 s on 16 vCPUs (Intel Xeon).", "relaxations with a learned potential, and not DFT (91 atoms): 22 s on one shared H100.", "rev-vdW-DF2 relaxation of a slab, 6 runs (76 to 91 atoms): 85 to 614 s each on 16 vCPUs (AMD EPYC, Intel Xeon).", "rev-vdW-DF2 single point on a slab, with a search for lower electronic states, 4 runs (76 to 91 atoms): 26 to 2,275 s each on 16 vCPUs (AMD EPYC, Intel Xeon).", "r²SCAN+rVV10 single point on a slab, with a search for lower electronic states, 2 runs (76 to 91 atoms): 201 to 836 s each on 16 vCPUs (AMD EPYC, Intel Xeon).", "optB88-vdW single point on a slab, with a search for lower electronic states, 2 runs (76 to 91 atoms): 94 to 106 s each on 16 vCPUs (AMD EPYC).", "RPBE single point on a slab, with a search for lower electronic states, 2 runs (76 to 91 atoms): 73 to 88 s each on 16 vCPUs (AMD EPYC, Intel Xeon).", "rev-vdW-DF2 force constants of an adsorbate by finite differences in the DFT code, 3 runs (91 atoms): 1,413 to 1,831 s each on 16 vCPUs (AMD EPYC, Intel Xeon)."]}